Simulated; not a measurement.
{"formula": "K2SrMnF6", "space_group": "P2_1/c", "property": "orbital make-up of the electronic states", "method": {"name": "r²SCAN+U (U = 1.7 eV on Mn), with Löwdin's projections of the states", "program": "our DFT code", "known_error": "In our tests on eleven compounds of Cr to Ni, VASP's U, which acts on other orbitals than our DFT code's, gave the d states 1 to 9 points more of the valence edge, in one made the lowest empty state another band's, and moved the d states' centre up by up to 0.4 eV and the anion's p down by up to 0.6 in the five where those were compared, while another choice of orbitals often changes a share by 10 to 60% of itself."}, "notes": ["Our DFT code projects the states on free atoms' orbitals, made orthogonal by Löwdin's method, and our own script averages over energy, so counts and shares are approximate.", "A shell's centre is the mean energy of the middle 80% of its filled states, over all its element's atoms, and its marks are the means around their 10% and 90% points. Its count includes its share of the bonds, so a formally empty shell has one too.", "What a shell has below the lowest energy that is counted, as in the 2s bands of N, O and F, is left out, so its count can be short.", "Energies are from the valence-band top, and states are counted down to −12 eV, or −17 for K 3p. A shell may have gaps between its marks, so its centre is a mean and needn't be a level. Weight in a distant band can pull a mark far out, and the centre too.", "The U lowers the filled states of the shell that it acts on and raises the empty ones, so these figures depend on its size.", "The shares of the highest filled and the lowest empty state are means over any states that are degenerate with them. Those within 0.3 eV can differ, since a flatter band nearby can outweigh that state.", "The empty d shell of Sr is projected on for the shares, and not for the counts.", "The d shell of Sr is wide enough to take in part of the neighbours' states, so its weight in the filled states can be too high.", "The remaining notes are on the crystal's structure and ground state.", "In our tests on five chlorides and bromides, the gap in r²SCAN with a U was up to 1.5 eV too narrow. We have tested no fluoride, whose gap may be several eV too narrow.", "r²SCAN+U can choose the wrong magnetic order, or give one to a crystal that really has none."], "caution": "Some of these results are doubtful; see the notes after them.", "values": {"filled_shells": {"K 3p": {"electrons_per_atom": 6.0, "centre_eV": -12.6, "lower_mark_eV": -12.7, "upper_mark_eV": -12.5}, "Mn 3d": {"electrons_per_atom": 5.1, "centre_eV": -1.65, "lower_mark_eV": -4.8, "upper_mark_eV": -0.1}, "F 2p": {"electrons_per_atom": 5.8, "centre_eV": -3.9, "lower_mark_eV": -4.8, "upper_mark_eV": -3.2}}, "shares_within_0.3_eV_of_the_valence_band_top_percent": {"Mn 3d": 70, "F 2p": 26, "Sr 4d": 1, "the rest": 3}, "shares_within_0.3_eV_of_the_conduction_band_bottom_percent": {"F 2p": 2, "the rest": 98}, "shares_of_the_highest_filled_state_percent": {"Mn 3d": 68, "F 2p": 29, "the rest": 2}, "shares_of_the_lowest_empty_state_percent": {"F 2p": 1, "the rest": 99}, "other_spins_edge_below_the_valence_band_top_eV": 3.19, "other_spins_edge_above_the_conduction_band_bottom_eV": 0.28, "top_and_bottom_have_opposite_spins": false}, "structure": {"cell": {"a": 6.121, "b": 6.263, "c": 10.599, "beta": 124.75}, "sites": [["K", "4e", 0.2641, 0.0465, 0.7505], ["Sr", "2a", 0, 0, 0], ["Mn", "2d", 0.5, 0, 0.5], ["F", "4e", 0.1761, 0.0324, 0.2661], ["F", "4e", 0.2689, 0.6946, 0.0461], ["F", "4e", 0.3594, 0.2228, 0.0503]], "relaxed_in": "r²SCAN+U (U = 1.7 eV on Mn)", "starting_structure": "a calculated one from the Alexandria database"}, "ground_state": {"method": "r²SCAN+U", "program": "our DFT code", "energy_above_hull_meV_per_atom": 44, "magnetic_order": "ferromagnetic", "kind_of_order_is_decided_in_this_method": false}, "notes_on_the_results": {"notes": ["The highest energy at which K 3p holds most of the states is −12.53 eV, and the next band begins 7.05 eV above that.", "The rest of the states lies in shells that aren't named, such as most elements' outer s, or in no orbital, as between the atoms. At the conduction-band bottom it is so large that the named shells are a poor description. Most metals' empty p shells aren't projected on, so their neighbours' counts and shares take in part of that weight.", "The remaining notes are on the crystal's structure and ground state.", "The magnetic order is undecided, since the lowest states are too close to rank with confidence.", "The gap depends on the order: in r²SCAN+U and on the same k-points, another state, with opposed spins and no net moment, has a gap that is 0.13 eV wider."]}, "run_times": {"this_property": ["Our DFT code, r²SCAN+U single point with density of states, 2 runs (20 atoms, 48 k-points, 567-point k-mesh for the density of states, spin-polarised): 81 s to 1.9 min each on 16 vCPUs (Intel Xeon).", "Of these, the runs added for the analysis of the shells (methods run: r²SCAN+U) used 22 vCPU-minutes.", "Of these, the runs added for the analysis of the band edges (methods run: r²SCAN+U) used 31 vCPU-minutes.", "A calculation may also rest on runs that weren't added for it."]}}